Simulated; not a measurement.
{"material": "amorphous Si₀.₈Sc₀.₂O₁.₉ on GaN", "family": "amorphous insulators on GaN and silicon carbide", "design": {"channel": "GaN", "host": "Si", "guest": "Sc", "share": 0.2, "nitrogen": 0}, "what": "one periodic stack of amorphous Si₀.₈Sc₀.₂O₁.₉ and GaN(0001), with two interfaces", "formula": "Ga120Sc8H18N120O85Si32", "method": "Quenched from the melt with the learned potential PET-MAD, and partly relaxed in r²SCAN with the channel's inner planes held. The barriers use this stack's line-up, HSE06 edges for the channel, and dielectric-dependent PBE0 edges for the vibrating glass. The channel is two mirrored halves, whose backs are capped with hydrogen and face each other across a gap.", "check_against_measurements": {"summary": "Barriers for holes were compared with 18 photoemission values from three groups, mostly of simple oxides on GaN. A change of insulator within one group's values was 0.63 eV off, against 1.03 eV for predicting no change, but among the metal oxides alone it was hardly better than predicting no change. Barriers for electrons failed the same check (1.6 eV off, no better than no change), and oxynitrides, the interface's own dipole and the other properties are unchecked.", "properties": {"barrier for holes": {"bar": "missed, with an error in a change of 0.63 eV, where 0.5 was allowed and predicting no change gives 1.03", "least_change_taken_as_resolved": "0.65 eV"}}, "failed": {"barrier for electrons": "an error in a change of 1.63 eV, against a bar of 0.50 and 1.60 for predicting no change"}}, "known_limit": "Against 12 measured cases on GaN and SiC, ten of this method's conduction edges were within about 0.8 eV, as often high as low. MgO's was about 3 eV too low, and that of an oxide of Al and Ti 1.5 eV too high. So a change in the barrier for electrons between insulators was no better than predicting none.", "caveats": ["By our own rule, a cell is partly crystallised if its cations' strongest Bragg peak is over half a perfect crystal's. Glassy ones have 0.15 to 0.4 of it, and some lie between.", "The hybrid's gaps of these glasses can miss those of real films by about 2 eV either way. Silica's is 9.9 eV against a measured 8.9 (Afanas'ev and Stesmans, 2000), and MgO's barriers on GaN are 2.3 eV for holes and 0.1 for electrons, against a measured 1.2 and 2.8 (Supardan and colleagues, 2019)."], "against_photoemission": "This very pair wasn't compared. In the check's SiO₂ on GaN, the barrier for holes is within 0.1 eV of the median of 2 series of measurements (whose values span 1.2 eV). This design may miss by another amount.", "quench_ps": 13.8, "partly_crystallised": false, "strongest_bragg_peak_of_the_cations": 0.231, "barriers_ev": {"electrons": 4.224, "holes": 1.675}, "r2scan_gap_at_one_k_point_ev": 1.994, "largest_force_left_ev_angstrom": 0.028, "structure_from_learned_potential": {"lattice_angstrom": [[9.567, 5.524, 0.0], [-9.567, 5.524, 0.0], [0.0, 0.0, 46.971]], "sites_fractional": [["Ga", 0.9983, 0.5031, 0.5969], ["Ga", 0.1664, 0.8379, 0.5947], ["Ga", 0.9964, 0.0027, 0.5984], ["Ga", 0.1632, 0.3353, 0.5989], ["Ga", 0.3256, 0.6694, 0.5978], ["Ga", 0.345, 0.1754, 0.5996], ["Ga", 0.4874, 0.4821, 0.5964], ["Ga", 0.6635, 0.835, 0.5984], ["Ga", 0.4916, 0.0107, 0.5984], ["Ga", 0.6738, 0.3376, 0.5982], ["Ga", 0.8305, 0.665, 0.5909], ["Ga", 0.8305, 0.1646, 0.5969], ["N", 0.1653, 0.6685, 0.5821], ["N", 0.3274, 0.0049, 0.5818], ["N", 0.1697, 0.1694, 0.5861], ["N", 0.3323, 0.5046, 0.5846], ["N", 0.4945, 0.8383, 0.5868], ["N", 0.5083, 0.3312, 0.582], ["N", 0.6573, 0.66, 0.586], ["N", 0.8295, 0.997, 0.5823], ["N", 0.6651, 0.1679, 0.5842], ["N", 0.834, 0.502, 0.5817], ["N", 0.9957, 0.8352, 0.5837], ["N", 0.9965, 0.3345, 0.5839], ["Ga", 0.1665, 0.6664, 0.5414], ["Ga", 0.3334, 0.0017, 0.5414], ["Ga", 0.1679, 0.1671, 0.5434], ["Ga", 0.3324, 0.5005, 0.5424], ["Ga", 0.499, 0.8346, 0.5432], ["Ga", 0.501, 0.3318, 0.5414], ["Ga", 0.6639, 0.666, 0.542], ["Ga", 0.8333, 0.0001, 0.5419], ["Ga", 0.6666, 0.1669, 0.5426], ["Ga", 0.8332, 0.4984, 0.5408], ["Ga", 0.0009, 0.8354, 0.5414], ["Ga", 0.9995, 0.3331, 0.5424], ["N", 0.0, 0.5, 0.5284], ["N", 0.1667, 0.8333, 0.5284], ["N", 0.0, 0.0, 0.5284], ["N", 0.1667, 0.3333, 0.5284], ["N", 0.3333, 0.6667, 0.5284], ["N", 0.3333, 0.1667, 0.5284], ["N", 0.5, 0.5, 0.5284], ["N", 0.6667, 0.8333, 0.5284], ["N", 0.5, 0.0, 0.5284], ["N", 0.6667, 0.3333, 0.5284], ["N", 0.8333, 0.6667, 0.5284], ["N", 0.8333, 0.1667, 0.5284], ["Ga", 0.0, 0.5, 0.4868], ["Ga", 0.1667, 0.8333, 0.4868], ["Ga", 0.0, 0.0, 0.4868], ["Ga", 0.1667, 0.3333, 0.4868], ["Ga", 0.3333, 0.6667, 0.4868], ["Ga", 0.3333, 0.1667, 0.4868], ["Ga", 0.5, 0.5, 0.4868], ["Ga", 0.6667, 0.8333, 0.4868], ["Ga", 0.5, 0.0, 0.4868], ["Ga", 0.6667, 0.3333, 0.4868], ["Ga", 0.8333, 0.6667, 0.4868], ["Ga", 0.8333, 0.1667, 0.4868], ["N", 0.1667, 0.6667, 0.4731], ["N", 0.3333, 1.0, 0.4731], ["N", 0.1667, 0.1667, 0.4731], ["N", 0.3333, 0.5, 0.4731], ["N", 0.5, 0.8333, 0.4731], ["N", 0.5, 0.3333, 0.4731], ["N", 0.6667, 0.6667, 0.4731], ["N", 0.8333, 1.0, 0.4731], ["N", 0.6667, 0.1667, 0.4731], ["N", 0.8333, 0.5, 0.4731], ["N", 0.0, 0.8333, 0.4731], ["N", 1.0, 0.3333, 0.4731], ["Ga", 0.1667, 0.6667, 0.4315], ["Ga", 0.3333, 1.0, 0.4315], ["Ga", 0.1667, 0.1667, 0.4315], ["Ga", 0.3333, 0.5, 0.4315], ["Ga", 0.5, 0.8333, 0.4315], ["Ga", 0.5, 0.3333, 0.4315], ["Ga", 0.6667, 0.6667, 0.4315], ["Ga", 0.8333, 1.0, 0.4315], ["Ga", 0.6667, 0.1667, 0.4315], ["Ga", 0.8333, 0.5, 0.4315], ["Ga", 0.0, 0.8333, 0.4315], ["Ga", 1.0, 0.3333, 0.4315], ["N", 0.0, 0.5, 0.4178], ["N", 0.1667, 0.8333, 0.4178], ["N", 0.0, 0.0, 0.4178], ["N", 0.1667, 0.3333, 0.4178], ["N", 0.3333, 0.6667, 0.4178], ["N", 0.3333, 0.1667, 0.4178], ["N", 0.5, 0.5, 0.4178], ["N", 0.6667, 0.8333, 0.4178], ["N", 0.5, 0.0, 0.4178], ["N", 0.6667, 0.3333, 0.4178], ["N", 0.8333, 0.6667, 0.4178], ["N", 0.8333, 0.1667, 0.4178], ["Ga", 0.0, 0.5, 0.3762], ["Ga", 0.1667, 0.8333, 0.3762], ["Ga", 0.0, 0.0, 0.3762], ["Ga", 0.1667, 0.3333, 0.3762], ["Ga", 0.3333, 0.6667, 0.3762], ["Ga", 0.3333, 0.1667, 0.3762], ["Ga", 0.5, 0.5, 0.3762], ["Ga", 0.6667, 0.8333, 0.3762], ["Ga", 0.5, 0.0, 0.3762], ["Ga", 0.6667, 0.3333, 0.3762], ["Ga", 0.8333, 0.6667, 0.3762], ["Ga", 0.8333, 0.1667, 0.3762], ["N", 0.1667, 0.6667, 0.3625], ["N", 0.3333, 1.0, 0.3625], ["N", 0.1667, 0.1667, 0.3625], ["N", 0.3333, 0.5, 0.3625], ["N", 0.5, 0.8333, 0.3625], ["N", 0.5, 0.3333, 0.3625], ["N", 0.6667, 0.6667, 0.3625], ["N", 0.8333, 1.0, 0.3625], ["N", 0.6667, 0.1667, 0.3625], ["N", 0.8333, 0.5, 0.3625], ["N", 0.0, 0.8333, 0.3625], ["N", 1.0, 0.3333, 0.3625], ["H", 0.3333, 1.0, 0.3408], ["H", 0.1667, 0.1667, 0.3408], ["H", 0.3333, 0.5, 0.3408], ["H", 0.5, 0.8333, 0.3408], ["H", 0.6667, 0.6667, 0.3408], ["H", 0.6667, 0.1667, 0.3408], ["H", 0.8333, 0.5, 0.3408], ["H", 0.0, 0.8333, 0.3408], ["H", 1.0, 0.3333, 0.3408], ["Ga", 0.0005, 0.4963, 0.0031], ["Ga", 0.1687, 0.8314, 0.0059], ["Ga", 0.0166, 0.0098, 0.9955], ["Ga", 0.1706, 0.3369, 0.0035], ["Ga", 0.337, 0.6645, 0.9999], ["Ga", 0.342, 0.1709, 0.9994], ["Ga", 0.5031, 0.5003, 0.0021], ["Ga", 0.668, 0.8284, 0.9957], ["Ga", 0.508, 0.9959, 0.9978], ["Ga", 0.6723, 0.3284, 0.0009], ["Ga", 0.8275, 0.6549, 0.9996], ["Ga", 0.8413, 0.1674, 0.9973], ["N", 0.1727, 0.6681, 0.0149], ["N", 0.3385, 0.9998, 0.012], ["N", 0.1757, 0.1697, 0.0139], ["N", 0.3381, 0.5043, 0.0158], ["N", 0.5043, 0.83, 0.0122], ["N", 0.5077, 0.3336, 0.0146], ["N", 0.6698, 0.6696, 0.0135], ["N", 0.8399, 0.9957, 0.0097], ["N", 0.671, 0.1602, 0.0131], ["N", 0.8354, 0.4968, 0.0152], ["N", 0.9993, 0.8315, 0.0106], ["N", 0.9981, 0.3287, 0.0156], ["Ga", 0.1679, 0.6657, 0.0564], ["Ga", 0.3362, 0.002, 0.0552], ["Ga", 0.1677, 0.1666, 0.0552], ["Ga", 0.3341, 0.501, 0.0563], ["Ga", 0.5012, 0.8327, 0.0543], ["Ga", 0.5013, 0.3336, 0.0556], ["Ga", 0.6667, 0.668, 0.0549], ["Ga", 0.834, 0.9992, 0.0532], ["Ga", 0.6681, 0.1658, 0.0547], ["Ga", 0.833, 0.4994, 0.056], ["Ga", 0.9979, 0.8333, 0.0548], ["Ga", 0.9985, 0.3315, 0.0561], ["N", 0.0, 0.5, 0.0689], ["N", 0.1667, 0.8333, 0.0689], ["N", 0.0, 0.0, 0.0689], ["N", 0.1667, 0.3333, 0.0689], ["N", 0.3333, 0.6667, 0.0689], ["N", 0.3333, 0.1667, 0.0689], ["N", 0.5, 0.5, 0.0689], ["N", 0.6667, 0.8333, 0.0689], ["N", 0.5, 0.0, 0.0689], ["N", 0.6667, 0.3333, 0.0689], ["N", 0.8333, 0.6667, 0.0689], ["N", 0.8333, 0.1667, 0.0689], ["Ga", 0.0, 0.5, 0.1106], ["Ga", 0.1667, 0.8333, 0.1106], ["Ga", 0.0, 0.0, 0.1106], ["Ga", 0.1667, 0.3333, 0.1106], ["Ga", 0.3333, 0.6667, 0.1106], ["Ga", 0.3333, 0.1667, 0.1106], ["Ga", 0.5, 0.5, 0.1106], ["Ga", 0.6667, 0.8333, 0.1106], ["Ga", 0.5, 0.0, 0.1106], ["Ga", 0.6667, 0.3333, 0.1106], ["Ga", 0.8333, 0.6667, 0.1106], ["Ga", 0.8333, 0.1667, 0.1106], ["N", 0.1667, 0.6667, 0.1242], ["N", 0.3333, 1.0, 0.1242], ["N", 0.1667, 0.1667, 0.1242], ["N", 0.3333, 0.5, 0.1242], ["N", 0.5, 0.8333, 0.1242], ["N", 0.5, 0.3333, 0.1242], ["N", 0.6667, 0.6667, 0.1242], ["N", 0.8333, 1.0, 0.1242], ["N", 0.6667, 0.1667, 0.1242], ["N", 0.8333, 0.5, 0.1242], ["N", 0.0, 0.8333, 0.1242], ["N", 1.0, 0.3333, 0.1242], ["Ga", 0.1667, 0.6667, 0.1659], ["Ga", 0.3333, 1.0, 0.1659], ["Ga", 0.1667, 0.1667, 0.1659], ["Ga", 0.3333, 0.5, 0.1659], ["Ga", 0.5, 0.8333, 0.1659], ["Ga", 0.5, 0.3333, 0.1659], ["Ga", 0.6667, 0.6667, 0.1659], ["Ga", 0.8333, 1.0, 0.1659], ["Ga", 0.6667, 0.1667, 0.1659], ["Ga", 0.8333, 0.5, 0.1659], ["Ga", 0.0, 0.8333, 0.1659], ["Ga", 1.0, 0.3333, 0.1659], ["N", 0.0, 0.5, 0.1795], ["N", 0.1667, 0.8333, 0.1795], ["N", 0.0, 0.0, 0.1795], ["N", 0.1667, 0.3333, 0.1795], ["N", 0.3333, 0.6667, 0.1795], ["N", 0.3333, 0.1667, 0.1795], ["N", 0.5, 0.5, 0.1795], ["N", 0.6667, 0.8333, 0.1795], ["N", 0.5, 0.0, 0.1795], ["N", 0.6667, 0.3333, 0.1795], ["N", 0.8333, 0.6667, 0.1795], ["N", 0.8333, 0.1667, 0.1795], ["Ga", 0.0, 0.5, 0.2212], ["Ga", 0.1667, 0.8333, 0.2212], ["Ga", 0.0, 0.0, 0.2212], ["Ga", 0.1667, 0.3333, 0.2212], ["Ga", 0.3333, 0.6667, 0.2212], ["Ga", 0.3333, 0.1667, 0.2212], ["Ga", 0.5, 0.5, 0.2212], ["Ga", 0.6667, 0.8333, 0.2212], ["Ga", 0.5, 0.0, 0.2212], ["Ga", 0.6667, 0.3333, 0.2212], ["Ga", 0.8333, 0.6667, 0.2212], ["Ga", 0.8333, 0.1667, 0.2212], ["N", 0.1667, 0.6667, 0.2348], ["N", 0.3333, 1.0, 0.2348], ["N", 0.1667, 0.1667, 0.2348], ["N", 0.3333, 0.5, 0.2348], ["N", 0.5, 0.8333, 0.2348], ["N", 0.5, 0.3333, 0.2348], ["N", 0.6667, 0.6667, 0.2348], ["N", 0.8333, 1.0, 0.2348], ["N", 0.6667, 0.1667, 0.2348], ["N", 0.8333, 0.5, 0.2348], ["N", 0.0, 0.8333, 0.2348], ["N", 1.0, 0.3333, 0.2348], ["H", 0.3333, 1.0, 0.2565], ["H", 0.1667, 0.1667, 0.2565], ["H", 0.3333, 0.5, 0.2565], ["H", 0.5, 0.8333, 0.2565], ["H", 0.6667, 0.6667, 0.2565], ["H", 0.6667, 0.1667, 0.2565], ["H", 0.8333, 0.5, 0.2565], ["H", 0.0, 0.8333, 0.2565], ["H", 1.0, 0.3333, 0.2565], ["O", 0.2815, 0.3502, 0.8393], ["O", 0.8183, 0.1329, 0.6348], ["O", 0.8492, 0.6508, 0.8791], ["O", 0.7699, 0.1798, 0.8507], ["O", 0.7673, 0.4217, 0.6975], ["Si", 0.31, 0.6932, 0.7381], ["O", 0.4062, 0.9083, 0.816], ["O", 0.3433, 0.9156, 0.9203], ["O", 0.0837, 0.7012, 0.6798], ["Si", 0.5833, 0.339, 0.8155], ["Si", 0.8892, 0.1475, 0.9264], ["Si", 0.8512, 0.0806, 0.712], ["O", 0.7569, 0.87, 0.8514], ["O", 0.3596, 0.5384, 0.8001], ["Si", 0.1468, 0.5168, 0.8885], ["O", 0.4465, 0.0851, 0.6307], ["Si", 0.9293, 0.9563, 0.8468], ["Sc", 0.0294, 0.4405, 0.7162], ["Si", 0.0314, 0.8616, 0.7908], ["O", 0.9764, 0.056, 0.7222], ["O", 0.0129, 0.1261, 0.8447], ["Si", 0.709, 0.8336, 0.9253], ["O", 0.8527, 0.5033, 0.9221], ["O", 0.2902, 0.2974, 0.9277], ["O", 0.5055, 0.3044, 0.7196], ["O", 0.3145, 0.7449, 0.7716], ["O", 0.2984, 0.6629, 0.8897], ["Si", 0.115, 0.2961, 0.8414], ["O", 0.5868, 0.7554, 0.9003], ["Si", 0.079, 0.0076, 0.7343], ["O", 0.9295, 0.7025, 0.7798], ["O", 0.0596, 0.8707, 0.7172], ["O", 0.3968, 0.3451, 0.6277], ["O", 0.038, 0.9717, 0.7673], ["O", 0.0674, 0.801, 0.912], ["Si", 0.6779, 0.3689, 0.6671], ["O", 0.4622, 0.4775, 0.9647], ["O", 0.2539, 0.789, 0.7221], ["O", 0.687, 0.8514, 0.6369], ["O", 0.0285, 0.1436, 0.9173], ["O", 0.1065, 0.0506, 0.9604], ["O", 0.8698, 0.251, 0.9049], ["Si", 0.9315, 0.7936, 0.8974], ["O", 0.6771, 0.1436, 0.7958], ["Si", 0.4326, 0.3505, 0.9448], ["Sc", 0.5131, 0.1226, 0.9345], ["Si", 0.1596, 0.1362, 0.9301], ["O", 0.1115, 0.3858, 0.8685], ["O", 0.4483, 0.7213, 0.7225], ["O", 0.3993, 0.535, 0.661], ["O", 0.0008, 0.5581, 0.6334], ["O", 0.4799, 0.9299, 0.6718], ["Si", 0.4178, 0.4941, 0.8267], ["O", 0.8024, 0.9936, 0.6809], ["O", 0.5349, 0.4528, 0.8199], ["O", 0.349, 0.0697, 0.6859], ["Si", 0.8255, 0.9989, 0.6465], ["Si", 0.7268, 0.4558, 0.9439], ["O", 0.6009, 0.1379, 0.897], ["O", 0.7607, 0.9938, 0.9179], ["O", 0.6919, 0.3129, 0.9616], ["O", 0.5749, 0.392, 0.9263], ["Si", 0.1304, 0.6903, 0.6478], ["O", 0.2397, 0.1299, 0.73], ["O", 0.7725, 0.3844, 0.8736], ["O", 0.9137, 0.2452, 0.7111], ["Si", 0.5948, 0.7817, 0.8637], ["Si", 0.3348, 0.8896, 0.7857], ["Sc", 0.4178, 0.7862, 0.9262], ["Si", 0.1514, 0.4955, 0.9529], ["O", 0.3035, 0.6498, 0.9586], ["O", 0.3189, 0.2866, 0.6833], ["O", 0.9528, 0.4654, 0.7762], ["O", 0.7428, 0.4904, 0.7492], ["O", 0.128, 0.4596, 0.9202], ["O", 0.7017, 0.991, 0.727], ["O", 0.6707, 0.2303, 0.7424], ["Si", 0.1006, 0.7531, 0.7123], ["O", 0.1554, 0.3737, 0.636], ["O", 0.6294, 0.795, 0.9558], ["O", 0.9668, 0.9998, 0.6366], ["O", 0.9723, 0.893, 0.8197], ["O", 0.156, 0.4972, 0.6845], ["O", 0.038, 0.5699, 0.8805], ["Si", 0.6688, 0.3611, 0.7269], ["O", 0.8313, 0.7968, 0.9222], ["O", 0.1776, 0.6338, 0.8248], ["O", 0.6056, 0.2044, 0.6738], ["O", 0.441, 0.0125, 0.7643], ["Sc", 0.3016, 0.7732, 0.8506], ["O", 0.1878, 0.8841, 0.7907], ["Si", 0.8801, 0.5278, 0.8883], ["O", 0.5236, 0.8773, 0.8598], ["Sc", 0.8519, 0.3191, 0.8116], ["O", 0.9843, 0.9233, 0.876], ["O", 0.5206, 0.9836, 0.959], ["O", 0.1931, 0.5292, 0.7432], ["Sc", 0.5677, 0.0642, 0.837], ["O", 0.1658, 0.3721, 0.9667], ["O", 0.4059, 0.2035, 0.9613], ["Si", 0.2221, 0.9205, 0.9006], ["Si", 0.7516, 0.2326, 0.8821], ["O", 0.4977, 0.6287, 0.8495], ["O", 0.7528, 0.4191, 0.8149], ["O", 0.0303, 0.52, 0.9654], ["Si", 0.2386, 0.5046, 0.6566], ["O", 0.7301, 0.3927, 0.6348], ["O", 0.5209, 0.2103, 0.8379], ["O", 0.1823, 0.8384, 0.6331], ["O", 0.8749, 0.1733, 0.9594], ["Sc", 0.5789, 0.8678, 0.6972], ["Si", 0.9004, 0.5657, 0.7622], ["Si", 0.4242, 0.4013, 0.6608], ["O", 0.7592, 0.5829, 0.9646], ["Sc", 0.1821, 0.5325, 0.7924], ["O", 0.2492, 0.9029, 0.8681], ["Si", 0.4649, 0.0627, 0.6651], ["Si", 0.3556, 0.1954, 0.7054], ["O", 0.2655, 0.654, 0.6401], ["Si", 0.5803, 0.161, 0.7713], ["O", 0.5829, 0.4457, 0.6686], ["O", 0.0523, 0.3387, 0.8139], ["O", 0.529, 0.2651, 0.7838], ["O", 0.2296, 0.0658, 0.9101], ["O", 0.994, 0.6137, 0.7313]]}, "structure_after_r2scan": {"lattice_angstrom": [[9.567, 5.524, 0.0], [-9.567, 5.524, 0.0], [0.0, 0.0, 46.971]], "sites_fractional": [["Ga", 0.997, 0.5027, 0.5969], ["Ga", 0.1659, 0.8376, 0.595], ["Ga", 0.9946, 0.0018, 0.5987], ["Ga", 0.162, 0.3347, 0.5994], ["Ga", 0.3241, 0.6687, 0.5981], ["Ga", 0.3431, 0.174, 0.5996], ["Ga", 0.486, 0.4814, 0.5968], ["Ga", 0.6622, 0.8344, 0.5985], ["Ga", 0.4905, 0.0108, 0.5986], ["Ga", 0.6719, 0.3371, 0.5984], ["Ga", 0.8298, 0.6636, 0.592], ["Ga", 0.8291, 0.1643, 0.597], ["N", 0.1646, 0.6682, 0.5822], ["N", 0.3266, 0.0042, 0.5817], ["N", 0.1681, 0.1689, 0.5863], ["N", 0.331, 0.5042, 0.5848], ["N", 0.4931, 0.8379, 0.5868], ["N", 0.5061, 0.3306, 0.5822], ["N", 0.6567, 0.6594, 0.5861], ["N", 0.8285, 0.9967, 0.5823], ["N", 0.6637, 0.1679, 0.5843], ["N", 0.8325, 0.5008, 0.5818], ["N", 0.9946, 0.8346, 0.584], ["N", 0.9957, 0.3342, 0.5841], ["Ga", 0.1665, 0.6664, 0.5416], ["Ga", 0.3332, 0.0015, 0.5414], ["Ga", 0.1676, 0.1671, 0.5436], ["Ga", 0.3322, 0.5006, 0.5426], ["Ga", 0.4986, 0.8346, 0.5433], ["Ga", 0.5009, 0.3318, 0.5416], ["Ga", 0.664, 0.6658, 0.5423], ["Ga", 0.8333, 0.0001, 0.5419], ["Ga", 0.6663, 0.1669, 0.5427], ["Ga", 0.8331, 0.4985, 0.541], ["Ga", 0.0005, 0.8352, 0.5418], ["Ga", 0.9994, 0.3332, 0.5426], ["N", 0.0, 0.5, 0.5284], ["N", 0.1667, 0.8333, 0.5284], ["N", 0.0, 0.0, 0.5284], ["N", 0.1667, 0.3333, 0.5284], ["N", 0.3333, 0.6667, 0.5284], ["N", 0.3333, 0.1667, 0.5284], ["N", 0.5, 0.5, 0.5284], ["N", 0.6667, 0.8333, 0.5284], ["N", 0.5, 0.0, 0.5284], ["N", 0.6667, 0.3333, 0.5284], ["N", 0.8333, 0.6667, 0.5284], ["N", 0.8333, 0.1667, 0.5284], ["Ga", 0.0, 0.5, 0.4868], ["Ga", 0.1667, 0.8333, 0.4868], ["Ga", 0.0, 0.0, 0.4868], ["Ga", 0.1667, 0.3333, 0.4868], ["Ga", 0.3333, 0.6667, 0.4868], ["Ga", 0.3333, 0.1667, 0.4868], ["Ga", 0.5, 0.5, 0.4868], ["Ga", 0.6667, 0.8333, 0.4868], ["Ga", 0.5, 0.0, 0.4868], ["Ga", 0.6667, 0.3333, 0.4868], ["Ga", 0.8333, 0.6667, 0.4868], ["Ga", 0.8333, 0.1667, 0.4868], ["N", 0.1667, 0.6667, 0.4731], ["N", 0.3333, 1.0, 0.4731], ["N", 0.1667, 0.1667, 0.4731], ["N", 0.3333, 0.5, 0.4731], ["N", 0.5, 0.8333, 0.4731], ["N", 0.5, 0.3333, 0.4731], ["N", 0.6667, 0.6667, 0.4731], ["N", 0.8333, 1.0, 0.4731], ["N", 0.6667, 0.1667, 0.4731], ["N", 0.8333, 0.5, 0.4731], ["N", 0.0, 0.8333, 0.4731], ["N", 1.0, 0.3333, 0.4731], ["Ga", 0.1667, 0.6667, 0.4315], ["Ga", 0.3333, 1.0, 0.4315], ["Ga", 0.1667, 0.1667, 0.4315], ["Ga", 0.3333, 0.5, 0.4315], ["Ga", 0.5, 0.8333, 0.4315], ["Ga", 0.5, 0.3333, 0.4315], ["Ga", 0.6667, 0.6667, 0.4315], ["Ga", 0.8333, 1.0, 0.4315], ["Ga", 0.6667, 0.1667, 0.4315], ["Ga", 0.8333, 0.5, 0.4315], ["Ga", 0.0, 0.8333, 0.4315], ["Ga", 1.0, 0.3333, 0.4315], ["N", 0.0, 0.5, 0.4178], ["N", 0.1667, 0.8333, 0.4178], ["N", 0.0, 0.0, 0.4178], ["N", 0.1667, 0.3333, 0.4178], ["N", 0.3333, 0.6667, 0.4178], ["N", 0.3333, 0.1667, 0.4178], ["N", 0.5, 0.5, 0.4178], ["N", 0.6667, 0.8333, 0.4178], ["N", 0.5, 0.0, 0.4178], ["N", 0.6667, 0.3333, 0.4178], ["N", 0.8333, 0.6667, 0.4178], ["N", 0.8333, 0.1667, 0.4178], ["Ga", 0.0, 0.5, 0.3762], ["Ga", 0.1667, 0.8333, 0.3762], ["Ga", 0.0, 0.0, 0.3762], ["Ga", 0.1667, 0.3333, 0.3762], ["Ga", 0.3333, 0.6667, 0.3762], ["Ga", 0.3333, 0.1667, 0.3762], ["Ga", 0.5, 0.5, 0.3762], ["Ga", 0.6667, 0.8333, 0.3762], ["Ga", 0.5, 0.0, 0.3762], ["Ga", 0.6667, 0.3333, 0.3762], ["Ga", 0.8333, 0.6667, 0.3762], ["Ga", 0.8333, 0.1667, 0.3762], ["N", 0.1667, 0.6667, 0.3625], ["N", 0.3333, 1.0, 0.3625], ["N", 0.1667, 0.1667, 0.3625], ["N", 0.3333, 0.5, 0.3625], ["N", 0.5, 0.8333, 0.3625], ["N", 0.5, 0.3333, 0.3625], ["N", 0.6667, 0.6667, 0.3625], ["N", 0.8333, 1.0, 0.3625], ["N", 0.6667, 0.1667, 0.3625], ["N", 0.8333, 0.5, 0.3625], ["N", 0.0, 0.8333, 0.3625], ["N", 1.0, 0.3333, 0.3625], ["H", 0.3333, 1.0, 0.3408], ["H", 0.1667, 0.1667, 0.3408], ["H", 0.3333, 0.5, 0.3408], ["H", 0.5, 0.8333, 0.3408], ["H", 0.6667, 0.6667, 0.3408], ["H", 0.6667, 0.1667, 0.3408], ["H", 0.8333, 0.5, 0.3408], ["H", 0.0, 0.8333, 0.3408], ["H", 1.0, 0.3333, 0.3408], ["Ga", 0.0003, 0.4971, 0.003], ["Ga", 0.1681, 0.832, 0.0055], ["Ga", 0.0155, 0.0105, 0.9957], ["Ga", 0.1702, 0.3377, 0.0032], ["Ga", 0.3366, 0.6654, 0.9992], ["Ga", 0.3418, 0.1715, 0.9995], ["Ga", 0.5026, 0.5005, 0.0018], ["Ga", 0.6678, 0.8294, 0.9965], ["Ga", 0.5071, 0.9969, 0.9978], ["Ga", 0.672, 0.3289, 0.0007], ["Ga", 0.826, 0.6549, 0.9996], ["Ga", 0.8407, 0.1679, 0.9975], ["N", 0.1728, 0.6689, 0.0147], ["N", 0.3378, 0.0005, 0.0122], ["N", 0.1754, 0.1706, 0.0138], ["N", 0.3379, 0.5054, 0.0155], ["N", 0.5033, 0.8306, 0.0123], ["N", 0.5075, 0.3341, 0.0146], ["N", 0.6687, 0.6693, 0.0138], ["N", 0.8397, 0.9969, 0.0102], ["N", 0.6709, 0.1611, 0.0131], ["N", 0.8353, 0.4972, 0.0152], ["N", 0.9983, 0.8317, 0.0107], ["N", 0.998, 0.3295, 0.0156], ["Ga", 0.1681, 0.6658, 0.0561], ["Ga", 0.3361, 0.002, 0.0551], ["Ga", 0.1677, 0.167, 0.0551], ["Ga", 0.3341, 0.5013, 0.056], ["Ga", 0.5008, 0.8327, 0.0542], ["Ga", 0.5014, 0.3338, 0.0554], ["Ga", 0.6665, 0.6678, 0.0549], ["Ga", 0.834, 0.9995, 0.0532], ["Ga", 0.668, 0.1659, 0.0546], ["Ga", 0.8329, 0.4993, 0.0558], ["Ga", 0.9976, 0.8333, 0.0546], ["Ga", 0.9985, 0.3317, 0.056], ["N", 0.0, 0.5, 0.0689], ["N", 0.1667, 0.8333, 0.0689], ["N", 0.0, 0.0, 0.0689], ["N", 0.1667, 0.3333, 0.0689], ["N", 0.3333, 0.6667, 0.0689], ["N", 0.3333, 0.1667, 0.0689], ["N", 0.5, 0.5, 0.0689], ["N", 0.6667, 0.8333, 0.0689], ["N", 0.5, 0.0, 0.0689], ["N", 0.6667, 0.3333, 0.0689], ["N", 0.8333, 0.6667, 0.0689], ["N", 0.8333, 0.1667, 0.0689], ["Ga", 0.0, 0.5, 0.1106], ["Ga", 0.1667, 0.8333, 0.1106], ["Ga", 0.0, 0.0, 0.1106], ["Ga", 0.1667, 0.3333, 0.1106], ["Ga", 0.3333, 0.6667, 0.1106], ["Ga", 0.3333, 0.1667, 0.1106], ["Ga", 0.5, 0.5, 0.1106], ["Ga", 0.6667, 0.8333, 0.1106], ["Ga", 0.5, 0.0, 0.1106], ["Ga", 0.6667, 0.3333, 0.1106], ["Ga", 0.8333, 0.6667, 0.1106], ["Ga", 0.8333, 0.1667, 0.1106], ["N", 0.1667, 0.6667, 0.1242], ["N", 0.3333, 1.0, 0.1242], ["N", 0.1667, 0.1667, 0.1242], ["N", 0.3333, 0.5, 0.1242], ["N", 0.5, 0.8333, 0.1242], ["N", 0.5, 0.3333, 0.1242], ["N", 0.6667, 0.6667, 0.1242], ["N", 0.8333, 1.0, 0.1242], ["N", 0.6667, 0.1667, 0.1242], ["N", 0.8333, 0.5, 0.1242], ["N", 0.0, 0.8333, 0.1242], ["N", 1.0, 0.3333, 0.1242], ["Ga", 0.1667, 0.6667, 0.1659], ["Ga", 0.3333, 1.0, 0.1659], ["Ga", 0.1667, 0.1667, 0.1659], ["Ga", 0.3333, 0.5, 0.1659], ["Ga", 0.5, 0.8333, 0.1659], ["Ga", 0.5, 0.3333, 0.1659], ["Ga", 0.6667, 0.6667, 0.1659], ["Ga", 0.8333, 1.0, 0.1659], ["Ga", 0.6667, 0.1667, 0.1659], ["Ga", 0.8333, 0.5, 0.1659], ["Ga", 0.0, 0.8333, 0.1659], ["Ga", 1.0, 0.3333, 0.1659], ["N", 0.0, 0.5, 0.1795], ["N", 0.1667, 0.8333, 0.1795], ["N", 0.0, 0.0, 0.1795], ["N", 0.1667, 0.3333, 0.1795], ["N", 0.3333, 0.6667, 0.1795], ["N", 0.3333, 0.1667, 0.1795], ["N", 0.5, 0.5, 0.1795], ["N", 0.6667, 0.8333, 0.1795], ["N", 0.5, 0.0, 0.1795], ["N", 0.6667, 0.3333, 0.1795], ["N", 0.8333, 0.6667, 0.1795], ["N", 0.8333, 0.1667, 0.1795], ["Ga", 0.0, 0.5, 0.2212], ["Ga", 0.1667, 0.8333, 0.2212], ["Ga", 0.0, 0.0, 0.2212], ["Ga", 0.1667, 0.3333, 0.2212], ["Ga", 0.3333, 0.6667, 0.2212], ["Ga", 0.3333, 0.1667, 0.2212], ["Ga", 0.5, 0.5, 0.2212], ["Ga", 0.6667, 0.8333, 0.2212], ["Ga", 0.5, 0.0, 0.2212], ["Ga", 0.6667, 0.3333, 0.2212], ["Ga", 0.8333, 0.6667, 0.2212], ["Ga", 0.8333, 0.1667, 0.2212], ["N", 0.1667, 0.6667, 0.2348], ["N", 0.3333, 1.0, 0.2348], ["N", 0.1667, 0.1667, 0.2348], ["N", 0.3333, 0.5, 0.2348], ["N", 0.5, 0.8333, 0.2348], ["N", 0.5, 0.3333, 0.2348], ["N", 0.6667, 0.6667, 0.2348], ["N", 0.8333, 1.0, 0.2348], ["N", 0.6667, 0.1667, 0.2348], ["N", 0.8333, 0.5, 0.2348], ["N", 0.0, 0.8333, 0.2348], ["N", 1.0, 0.3333, 0.2348], ["H", 0.3333, 1.0, 0.2565], ["H", 0.1667, 0.1667, 0.2565], ["H", 0.3333, 0.5, 0.2565], ["H", 0.5, 0.8333, 0.2565], ["H", 0.6667, 0.6667, 0.2565], ["H", 0.6667, 0.1667, 0.2565], ["H", 0.8333, 0.5, 0.2565], ["H", 0.0, 0.8333, 0.2565], ["H", 1.0, 0.3333, 0.2565], ["O", 0.2745, 0.344, 0.8402], ["O", 0.8131, 0.1316, 0.6348], ["O", 0.8414, 0.6479, 0.8788], ["O", 0.7663, 0.181, 0.8508], ["O", 0.758, 0.419, 0.6978], ["Si", 0.3088, 0.6889, 0.7391], ["O", 0.4001, 0.9055, 0.8164], ["O", 0.3333, 0.9099, 0.9198], ["O", 0.079, 0.7009, 0.6798], ["Si", 0.5782, 0.334, 0.8164], ["Si", 0.8835, 0.1469, 0.9265], ["Si", 0.8448, 0.0736, 0.7128], ["O", 0.7481, 0.8656, 0.8522], ["O", 0.3576, 0.538, 0.802], ["Si", 0.1341, 0.5093, 0.8879], ["O", 0.4423, 0.0833, 0.6309], ["Si", 0.9206, 0.9498, 0.8471], ["Sc", 0.0289, 0.4335, 0.7187], ["Si", 0.0236, 0.8547, 0.7914], ["O", 0.9632, 0.038, 0.7221], ["O", 0.0043, 0.1194, 0.8442], ["Si", 0.7023, 0.8325, 0.9261], ["O", 0.848, 0.5057, 0.9224], ["O", 0.2856, 0.2958, 0.9272], ["O", 0.4966, 0.3012, 0.7199], ["O", 0.3103, 0.7427, 0.7721], ["O", 0.2855, 0.6568, 0.8887], ["Si", 0.1078, 0.2895, 0.8414], ["O", 0.5771, 0.7547, 0.9014], ["Si", 0.072, 0.0001, 0.7352], ["O", 0.9255, 0.696, 0.7797], ["O", 0.0578, 0.8635, 0.719], ["O", 0.3923, 0.3455, 0.6279], ["O", 0.0317, 0.967, 0.7682], ["O", 0.0579, 0.798, 0.9127], ["Si", 0.6703, 0.3675, 0.6674], ["O", 0.4574, 0.4742, 0.9647], ["O", 0.2495, 0.7788, 0.7221], ["O", 0.6829, 0.8504, 0.6369], ["O", 0.0236, 0.1454, 0.917], ["O", 0.0993, 0.0501, 0.9601], ["O", 0.8607, 0.2498, 0.9054], ["Si", 0.9224, 0.7892, 0.8975], ["O", 0.6688, 0.1392, 0.7959], ["Si", 0.4273, 0.3478, 0.9445], ["Sc", 0.5023, 0.1166, 0.9338], ["Si", 0.1532, 0.1354, 0.9299], ["O", 0.1005, 0.3778, 0.8684], ["O", 0.4472, 0.7177, 0.7234], ["O", 0.3916, 0.5325, 0.6618], ["O", 0.996, 0.5611, 0.633], ["O", 0.4741, 0.9276, 0.672], ["Si", 0.4128, 0.4886, 0.8283], ["O", 0.7959, 0.9931, 0.6811], ["O", 0.5296, 0.447, 0.8216], ["O", 0.3427, 0.0675, 0.6861], ["Si", 0.8203, 0.9981, 0.6468], ["Si", 0.721, 0.4545, 0.944], ["O", 0.5914, 0.1268, 0.8965], ["O", 0.7563, 0.9922, 0.9182], ["O", 0.6872, 0.3122, 0.9616], ["O", 0.5698, 0.3904, 0.9261], ["Si", 0.1264, 0.6905, 0.648], ["O", 0.2302, 0.1265, 0.7302], ["O", 0.7538, 0.3777, 0.8752], ["O", 0.9125, 0.2387, 0.713], ["Si", 0.5866, 0.7766, 0.8646], ["Si", 0.328, 0.8867, 0.7861], ["Sc", 0.4034, 0.7771, 0.9236], ["Si", 0.1473, 0.4937, 0.9526], ["O", 0.3002, 0.648, 0.958], ["O", 0.3102, 0.2828, 0.6833], ["O", 0.9452, 0.4559, 0.7754], ["O", 0.7365, 0.4862, 0.7495], ["O", 0.1215, 0.4571, 0.9199], ["O", 0.6942, 0.9861, 0.7273], ["O", 0.6607, 0.2254, 0.7424], ["Si", 0.0967, 0.7458, 0.7127], ["O", 0.1492, 0.3731, 0.6363], ["O", 0.6308, 0.7961, 0.9572], ["O", 0.9618, 0.9992, 0.6368], ["O", 0.961, 0.882, 0.8203], ["O", 0.1488, 0.4943, 0.6854], ["O", 0.0235, 0.5594, 0.88], ["Si", 0.6601, 0.3573, 0.7271], ["O", 0.8202, 0.7905, 0.9219], ["O", 0.167, 0.6278, 0.8249], ["O", 0.5993, 0.2028, 0.6738], ["O", 0.4313, 0.0107, 0.7647], ["Sc", 0.2908, 0.7696, 0.85], ["O", 0.1805, 0.8788, 0.7918], ["Si", 0.8678, 0.5226, 0.8883], ["O", 0.5131, 0.8698, 0.8604], ["Sc", 0.8465, 0.313, 0.8114], ["O", 0.9766, 0.9205, 0.8765], ["O", 0.5125, 0.9844, 0.9592], ["O", 0.1949, 0.5246, 0.7447], ["Sc", 0.5635, 0.0588, 0.8373], ["O", 0.1623, 0.3707, 0.9664], ["O", 0.4002, 0.2011, 0.9612], ["Si", 0.2115, 0.9162, 0.9006], ["Si", 0.7424, 0.2288, 0.8823], ["O", 0.492, 0.621, 0.8516], ["O", 0.748, 0.4129, 0.8158], ["O", 0.0268, 0.5187, 0.9652], ["Si", 0.2311, 0.5025, 0.6574], ["O", 0.7228, 0.3942, 0.6351], ["O", 0.5146, 0.2028, 0.8381], ["O", 0.1808, 0.8391, 0.6333], ["O", 0.8714, 0.1729, 0.9596], ["Sc", 0.5726, 0.8642, 0.6975], ["Si", 0.8947, 0.5589, 0.7621], ["Si", 0.4165, 0.399, 0.6612], ["O", 0.7527, 0.5805, 0.9651], ["Sc", 0.1795, 0.5279, 0.793], ["O", 0.2356, 0.896, 0.8682], ["Si", 0.4586, 0.0605, 0.6654], ["Si", 0.3468, 0.192, 0.7056], ["O", 0.2588, 0.6514, 0.6406], ["Si", 0.5722, 0.1582, 0.7717], ["O", 0.575, 0.4441, 0.6691], ["O", 0.0487, 0.3339, 0.8137], ["O", 0.5244, 0.2644, 0.7843], ["O", 0.2228, 0.0629, 0.9103], ["O", 0.9894, 0.6052, 0.7312]]}, "definitions": "The barrier for holes is the channel's valence edge less the insulator's, and that for electrons is the insulator's conduction edge less the channel's. By our own rule, the glass's valence edge passes over one filled level for every 20 anions, which in oxides usually puts it 0.2 to 0.7 eV under the highest, and with nitrogen can put it further. Its conduction edge passes over up to as many empty levels that are spread over fewer than ten atoms.", "run_times": ["r²SCAN and HSE06 on the channel's crystal (4 atoms): 11 s on 16 vCPUs (Intel Xeon).", "melt, quench and vibrations of the glass with PET-MAD, 6 runs (116 atoms): 1,742 to 3,213 s each on 4 vCPUs (AMD EPYC, Intel Xeon).", "r²SCAN relaxation of the glass in the DFT code, 6 runs (116 atoms): 104 to 599 s each on 16 vCPUs (AMD EPYC, Intel Xeon).", "levels of the glass in the DFT code, once with HSE06 and twice with dielectric-dependent PBE0, 6 runs (116 atoms): 260 to 508 s each on 16 vCPUs (AMD EPYC, Intel Xeon).", "melt and quench of the insulator on the channel with PET-MAD, 10 runs (293 atoms): 1,412 to 2,044 s each on 16 vCPUs (AMD EPYC).", "r²SCAN relaxation of the stack in the DFT code, 10 runs (383 atoms): 265 to 794 s each on 16 vCPUs (AMD EPYC, Intel Xeon)."]}